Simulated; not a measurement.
{"formula": "BaSbO2Cl", "space_group": "Cmcm", "property": "point defect", "of": {"defect": "Sb on Ba's site"}, "method": {"name": "HSE06 supercell at one k-point, with the atoms held where r²SCAN left them after a search in PBEsol, and corrected for its size", "program": "VASP 6.6.1, with our DFT code for the band gap and the permittivities, and pydefect 0.10.1 for the correction"}, "notes": ["Charges from +3 to −3 were calculated, in a supercell of 60 atoms whose images lie 11.1 Å apart. There, at one mean-value k-point, away from Γ, VASP relaxed 27 defect structures with PBEsol, and then, with r²SCAN, the best at each charge that the defect held. A relaxation stops, often at its first step in the second functional, once it is predicted to gain under 4 meV more in the first or 8 meV in the second, and that gain is counted. One that runs out of steps may have up to 50 meV left. The size correction (after Kumagai and Oba) uses a static permittivity of 9.1 to 12.3 by axis.", "Only the nearest neighbours are listed, so longer bonds may be left out.", "The remaining notes are on the crystal's structure and ground state.", "The gap in r²SCAN is typically 20 to 30% too narrow, by our tests."], "caution": "Some of these results are doubtful; see the notes after them.", "values": {"host_band_gap_eV": 3.98, "stable_charges": [1, -1, -3], "further_charges_may_be_stable": true, "transition_levels": [{"charges": "+1/-1", "above_valence_band_eV": 2.86, "below_conduction_band_eV": 1.13}, {"charges": "-1/-3", "above_valence_band_eV": 3.21, "below_conduction_band_eV": 0.77}]}, "structure": {"cell": {"a": 5.88, "b": 12.924, "c": 5.544}, "sites": [["Ba", "4c", 0, 0.1278, 0.25], ["Sb", "4c", 0, 0.4311, 0.25], ["O", "8e", 0.2837, 0, 0], ["Cl", "4c", 0, 0.7518, 0.25]], "relaxed_in": "r²SCAN", "starting_structure": "a measured one from the Crystallography Open Database"}, "ground_state": {"method": "r²SCAN", "program": "our DFT code", "energy_above_hull_meV_per_atom": 0, "magnetic_order": "none"}, "notes_on_the_results": {"notes": ["VASP then ran HSE06 on five of the defect's structures and on the perfect cell, with the atoms held. Those are the states that were stable in r²SCAN or might become so, and the hybrid hasn't tested any other charge. The valence-band top is the perfect cell's highest level, moved by r²SCAN's step from its k-point to the true top, and the gap of 4.0 eV is HSE06's by our DFT code. These values leave out spin–orbit coupling, which narrows the ground state's gap by 0.02 eV.", "As the Fermi level rises through the gap, the defect's charge goes from +1 to −1, then −3. (+1/−1) lies 2.86 eV above the valence-band top and 1.13 eV below the conduction-band bottom. It takes more than one electron at once, but there the charge 0 lies 0.05 eV higher, so near that a negative U isn't shown. (−1/−3) lies 3.21 eV above the valence-band top and 0.77 eV below the conduction-band bottom. It takes more than one electron at once (negative U), and there the charge −2 lies 0.19 eV higher.", "Counting from the valence-band top, the study from r²SCAN's energies, in the same gap, has (+1/0) at 2.89 eV; (0/−1) at 2.93 eV; (−1/−3) at 3.19 eV.", "At a charge of +1, it has 4 O at 2.15 Å, where Ba had 4 O at 2.73 Å and 4 Cl at 3.18 to 3.35 Å (of which 4 Cl are now 3.45 to 3.75 Å away), and lies 0.6 Å off the site. At a charge of −1, it has 2 O at 2.12 Å and 1 Cl at 3.28 Å, where Ba had 4 O at 2.73 Å and 4 Cl at 3.18 to 3.35 Å (of which 2 O are now 3.44 Å away and 3 Cl are now 3.72 to 4.34 Å away), and lies 1.0 Å off the site. At a charge of −3, it has 1 O at 2.42 Å, 1 Cl at 2.66 Å and 1 Sb at 2.93 Å, where Ba had 4 O at 2.73 Å and 4 Cl at 3.18 to 3.35 Å (of which 3 O are now 3.16 to 4.19 Å away and 3 Cl are now 3.78 to 4.73 Å away), and lies 1.6 Å off the site, and one Cl atom has moved 0.7 Å away from the defect's site.", "HSE06 often makes so wide a gap too narrow, by a few tenths of an eV or, in the widest, by over 2 eV, so levels may lie further from one edge or both than is given, and one just inside the true gap may be missed."], "on_the_method": {"known_error": "This sort of defect wasn't checked systematically, but donors' levels deeper than 0.1 eV were 0.3 eV from measured ones on average, and anion vacancies' 0.5 eV."}}, "run_times": {"this_property": ["Our DFT code, r²SCAN single point (10 atoms, 48 k-points): 7 s on 4 vCPUs (AMD EPYC).", "Our DFT code, HSE06 single point with band energies (10 atoms, 36 k-points, bands at 3 k-points): 43 s on 16 vCPUs (AMD EPYC).", "Our DFT code, r²SCAN single point with band energies (10 atoms, 90 k-points, bands at 4 k-points): 10 s on 4 vCPUs (AMD EPYC).", "Our DFT code, r²SCAN DFPT Γ-point phonons, permittivity and Born charges with their ground state (10 atoms, 48 k-points, further k-points of its own for the field's response): 26 s on 16 vCPUs (AMD EPYC).", "pydefect, finite-size charge corrections, 32 runs: 2 to 4 s each on 4 vCPUs, summing to 80 s.", "Its runs, timed or not, include those on the perfect crystal, and the semilocal search for the defect's structures."]}}